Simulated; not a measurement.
{"formula": "ZnSnP2", "space_group": "I-42d", "property": "infrared spectrum", "method": {"name": "r²SCAN, from the harmonic vibrations at Γ and the Born charges", "program": "dft", "known_error": "In our tests of r²SCAN on 200 measured infrared and Raman lines of 41 crystals, half of the frequencies were within 1.6% and nine in ten within 7%, soft ones worst, but no intensity was compared with a measurement."}, "notes": ["By symmetry, the optical modes are A1 + 3B1, seen in Raman spectra alone; 3B2 + 6E, seen in both Raman and infrared spectra; and 2A2, seen in neither.", "The lines are at their harmonic, transverse frequencies. Stability away from Γ wasn't calculated. Only some are described one by one, mostly the strongest. Intensities are areas, averaged over directions and for a mole of the formula as it's written. A relative one has the largest as 100. Brackets give the direction of the field that is absorbed. Only the main shares of the kinetic energy are given. A line with no motion named may still stretch bonds.", "The values leave out spin–orbit coupling.", "The remaining notes are on the crystal's structure and ground state.", "The gap in r²SCAN is typically 20 to 30% too narrow, by our tests."], "caution": "Some of these results are doubtful; see the notes after them.", "values": {"infrared_active_lines": 9, "strongest_line_cm-1": 310, "its_intensity_km_per_mol": 418, "total_intensity_km_per_mol": 1179, "highest_polar_longitudinal_frequency_cm-1": 360, "lines": [{"frequency_cm-1": 86, "symmetry": "E (⊥ c)", "relative_intensity": 0, "raman_active": true, "kinetic_energy": "Sn 48%, Zn 36%, P 16%"}, {"frequency_cm-1": 310, "symmetry": "E (⊥ c)", "relative_intensity": 100, "raman_active": true, "kinetic_energy": "P 78%, Zn 18%", "motion": "stretches Zn–P"}, {"frequency_cm-1": 314, "symmetry": "B2 (∥ c)", "relative_intensity": 93, "raman_active": true, "kinetic_energy": "P 73%, Zn 18%", "motion": "stretches Zn–P"}, {"frequency_cm-1": 324, "symmetry": "E (⊥ c)", "relative_intensity": 61, "raman_active": true, "kinetic_energy": "P 81%", "motion": "stretches Sn–P and Zn–P"}, {"frequency_cm-1": 335, "symmetry": "E (⊥ c)", "relative_intensity": 22, "raman_active": true, "kinetic_energy": "P 86%", "motion": "stretches Sn–P"}, {"frequency_cm-1": 356, "symmetry": "B2 (∥ c)", "relative_intensity": 4, "raman_active": true, "kinetic_energy": "P 89%", "motion": "stretches Sn–P"}], "all_absorbing_lines_cm-1": [86, 102, 118, 174, 310, 314, 324, 335, 356], "their_relative_intensities": [0, 1, 0, 1, 100, 93, 61, 22, 4]}, "structure": {"cell": {"a": 5.651, "c": 11.324}, "sites": [["Zn", "4a", 0, 0, 0], ["Sn", "4b", 0, 0, 0.5], ["P", "8d", 0.2283, 0.25, 0.125]], "relaxed_in": "r²SCAN", "starting_structure": "a calculated one from the Materials Project"}, "ground_state": {"method": "r²SCAN", "program": "dft", "energy_above_hull_meV_per_atom": 0, "magnetic_order": "none"}, "notes_on_the_results": {"notes": ["The second strongest line, at 314 cm⁻¹, is 93% as strong as the strongest, so a small error could make them change places.", "The Born charges, as means over directions and each element's atoms, are 1.73 for Zn, 2.58 for Sn and −2.15 for P."]}, "run_times": {"this_property": ["r²SCAN DFPT Γ-point phonons, permittivity and Born charges with their ground state (8 atoms, 147 k-points, 256-point k-mesh for the field's response in a reduced basis): 2.8 min on 16 vCPUs (AMD EPYC).", "r²SCAN DFPT permittivity and Born charges with their ground state (8 atoms, 600 k-points, 1,152-point k-mesh for the field's response in a reduced basis): 11 min on 16 vCPUs (Intel Xeon).", "Together these used 3.8 vCPU-hours."]}}